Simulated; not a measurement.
{"formula": "Hf6ZnAs2", "space_group": "P-62m", "property": "plasma frequency and Fermi velocity", "method": {"name": "r²SCAN", "program": "The DFT code and BoltzTraP2 26.3.1", "known_error": "In our tests on 28 metals, its plasma frequencies missed the measured ones by 13% in the median and were mostly too high, most of all in the magnets Fe and FeSn, at 1.7 and 2.6 times the measured."}, "notes": ["BoltzTraP2 interpolated the bands from 120 irreducible k-points. The sums over the Fermi surface are at 300 K, without spin–orbit coupling. The plasma frequency is Drude's, unscreened. All electrons are taken to have one mean free path λ, which isn't calculated. Correlations that make electrons heavier are left out."], "values": {"plasma_frequency_eV": 2.94, "rms_fermi_velocity_1e5_m_per_s": 4.22, "resistivity_times_mean_free_path_1e-16_ohm_m2": 24.2, "lowest_plasma_frequency_eV": 1.91, "highest_plasma_frequency_eV": 4.31, "resistivity_times_mean_free_path_along_best_axis_1e-16_ohm_m2": 11.2, "resistivity_times_mean_free_path_along_worst_axis_1e-16_ohm_m2": 58.1}, "structure": {"cell": {"a": 7.326, "c": 3.718}, "sites": [["Hf", "3f", 0.4103, 0, 0], ["Hf", "3g", 0.749, 0, 0.5], ["Zn", "1a", 0, 0, 0], ["As", "2d", "1/3", "2/3", 0.5]], "relaxed_in": "r²SCAN", "starting_structure": "a calculated one from the Alexandria database"}, "ground_state": {"method": "r²SCAN", "program": "dft", "energy_above_hull_meV_per_atom": 19, "magnetic_order": "none"}, "notes_on_the_results": {"notes": ["The plasma frequency is 1.91 eV in the ab plane and 4.31 along c, with a root mean square of 2.94. On their own k-mesh, these sums have 0.36 states per eV and atom at the Fermi level.", "The resistivity times λ is 58.1 × 10⁻¹⁶ Ω m² in the ab plane and 11.2 along c, with a harmonic mean of 24.2."]}, "run_times": {"this_property": ["r²SCAN single point with band energies, 2 runs (9 atoms, 297 k-points): 29 s (bands at 56 k-points) and 42 s (bands at 120 k-points) on 4 vCPUs (AMD EPYC).", "r²SCAN single point with band energies (9 atoms, 297 k-points, bands at 320 k-points): 35 s on 16 vCPUs (AMD EPYC).", "BoltzTraP2, band interpolation and Boltzmann transport, 2 runs (9 atoms, 6 bands): 3 s (56 irreducible k-points) and 3 s (120 irreducible k-points) on 4 vCPUs (AMD EPYC).", "Together these used 14 vCPU-minutes."]}}